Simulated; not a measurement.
{"formula": "Sr2MnCrO6", "space_group": "Fm-3m", "property": "magnetocrystalline anisotropy and orbital moments", "method": {"name": "r²SCAN with spin–orbit coupling, by second variation with a local stand-in for r²SCAN's exchange–correlation kernel in the spins' response", "program": "dft", "known_error": "On 20 ferromagnetic metals in our tests, given their measured structures and orders, it had the measured easy direction for 15 and the anisotropy constant within a factor of two for 10, but another order can reverse its sign."}, "notes": ["The finest k-mesh has 2,744 points, with 71 empty bands and a smearing of 0.1 eV.", "In the calculated order, spins are opposed in all of the Cr–Mn pairs at 3.81 Å and in none of the Cr–Cr pairs at 5.39 Å. The real crystal's pattern can be another.", "The remaining notes are on the crystal's structure and ground state.", "r²SCAN+U can choose the wrong magnetic order, or give one to a crystal that really has none."], "caution": "The crystal's structure or ground state is in some doubt; see the notes after the results.", "structure": {"cell": {"a": 7.617}, "sites": [["Sr", "8c", 0.25, 0.25, 0.25], ["Mn", "4a", 0, 0, 0], ["Cr", "4b", 0.5, 0.5, 0.5], ["O", "24e", 0.2487, 0, 0]], "relaxed_in": "r²SCAN+U (U = 1.7 eV on Mn and 1 eV on Cr)", "starting_structure": "a calculated one from the Alexandria database"}, "values": {"anisotropy_constant_MJ_per_m3": null}, "ground_state": {"method": "r²SCAN+U", "program": "dft", "energy_above_hull_meV_per_atom": 37, "magnetic_order": "ferrimagnetic"}, "notes_on_the_results": {"notes": ["None of the figures below is given as a value, since it is an oxide or a halide that comes out as a metal, which is often false and then spoils the anisotropy.", "Spin–orbit coupling is added to the collinear state by second variation. In r²SCAN the spin moments within atomic spheres are Mn 2.35, Cr −1.71, O 0.06 μB. This calculation leaves out the U, so its moments and gap differ from the ground state's. The net spin moment gives μ₀M = 0.11 T. The magnetic atoms are taken to be those of Mn and Cr.", "The easiest direction comes out as [0 1 −1]. Spins along [211] cost 0.0000 meV per magnetic atom more, and along [1 −1 −1], the hardest, 0.0029. The barrier between the first two is K = 0.0000 MJ/m³, to within about 0.0042 from the k-points and their smearing.", "Orbital moments within atomic spheres, in second variation, with the spins along [0 1 −1] and then along [211], and positive where parallel to the atom's spin: Mn −0.016 and −0.016; Cr −0.037 and −0.037 μB.", "The remaining notes are on the crystal's structure and ground state.", "The crystal's relaxation began in space group C2/m with 10 atoms in the primitive cell, and ended within 0.03 Å of the higher symmetry of space group Fm-3m.", "The crystal comes out as a metal with its U, which suits insulators: a U favours moments, and an order of charges or orbitals that would open a gap can be missed."]}, "run_times": {"this_property": ["r²SCAN single point with force-theorem magnetic anisotropy, 2 runs (10 atoms, 7×7×7 k-mesh, spin-polarised): 43 s and 84 s (14×14×14 k-mesh for the non-self-consistent bands) on 16 vCPUs.", "pymatgen, Ewald sums of magnetic dipoles: 2 s on 4 vCPUs (Intel Xeon).", "Together these used 34 vCPU-minutes."]}}